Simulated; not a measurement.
{"formula": "La4Ti5Si4O22", "space_group": "C2/m", "property": "surface energy and band edges", "of": {"face": "(2 0 -1)", "terminations": ["2 O (out of 3 O), with O at 0.20 Å beneath it as cut", "O (out of 3 O), with O at 0.31 Å, Si at 0.58 Å, 3 O at 1.17 Å, La at 1.52 Å, 2 Ti at 1.69 Å, La at 1.86 Å, 3 O at 2.21 Å, Si at 2.80 Å, O at 3.06 Å, 3 O at 3.40 Å and O at 3.61 Å beneath it as cut"]}, "method": {"name": "r²SCAN+U (U = 1.4 eV on Ti) on a slab", "program": "dft"}, "notes": ["The cut shares one plane's atoms unevenly between the two sides, and a face that ends in a whole plane can have very different values.", "The slab's two sides differ, so its energy and stress are their means, and any pair of numbers is in the order of the terminations.", "With a U, the d or f electrons at a face may have several states, and no other was sought.", "The slab is bare and stoichiometric. A learned potential (PET-OMat) chose its cut.", "The remaining notes are on the crystal's structure and ground state.", "r²SCAN+U can choose the wrong magnetic order, or give one to a crystal that really has none.", "A U can give moments to a compound with one d electron that really has none, as it does the metal SrVO₃, and VO₂, whose ions really pair."], "caution": "Some of these results are doubtful; see the notes after them.", "values": {"mean_surface_energy_J_per_m2": null, "ionisation_energy_eV": null, "electron_affinity_eV": null}, "structure": {"cell": {"a": 13.616, "b": 5.727, "c": 11.164, "beta": 100.71}, "sites": [["La", "4i", 0.1432, 0, 0.2585], ["La", "4i", 0.4298, 0, 0.2544], ["Ti", "2a", 0, 0, 0], ["Ti", "2b", 0, 0.5, 0], ["Ti", "2c", 0, 0, 0.5], ["Ti", "4e", 0.25, 0.25, 0], ["Si", "4i", 0.2038, 0, 0.7294], ["Si", "4i", 0.3608, 0, 0.544], ["O", "4i", 0.0901, 0, 0.6584], ["O", "4i", 0.1498, 0, 0.0214], ["O", "4i", 0.2806, 0, 0.6356], ["O", "4i", 0.3116, 0, 0.4031], ["O", "4i", 0.3592, 0, 0.0262], ["O", "8j", 0.0218, 0.2563, 0.1311], ["O", "8j", 0.0709, 0.2683, 0.4131], ["O", "8j", 0.2245, 0.2347, 0.8117]], "relaxed_in": "r²SCAN+U (U = 1.4 eV on Ti)", "starting_structure": "a calculated one from the Materials Project", "slab": {"atoms": 105, "thickness_A": 18.8, "surface_cell": {"a": 5.73, "b": 12.28, "gamma": 103.4}}}, "ground_state": {"method": "r²SCAN+U", "program": "dft", "energy_above_hull_meV_per_atom": 0, "magnetic_order": "ferrimagnetic", "kind_of_order_is_decided_in_this_method": false}, "notes_on_the_results": {"notes": ["Those differ slightly, which adds to the error of any difference between the runs, and can by itself fail a check.", "As cut, the slab has an electric field inside, from a polar cut or from charge that passes between its sides, and it wasn't relaxed. Another termination of this face needn't have one. Such a field tilts a slab's levels, and makes its energy depend on its thickness. So its figures are unreliable, and none is given as a value.", "The cut breaks 11.7 La–O (2.46 to 2.71 Å), 4.4 Ti–O (1.99 to 2.14 Å) and 2.9 Si–O (1.61 to 1.64 Å) bonds per nm², for the two new faces together.", "The remaining notes are on the crystal's structure and ground state.", "The magnetic order is undecided, since the lowest states are too close to rank with confidence."], "on_the_method": {"known_error": "None applies, since it gives no value."}}, "run_times": {"this_property": ["The learned potential PET-OMat, first guess at the structure, which DFT may not use (35 atoms): 9 s on 4 vCPUs (Intel Xeon).", "The learned potential PET-OMat, screening and relaxations of candidate slabs, 6 runs: from 11 s (at most 96 atoms) to 15 min (at most 200 atoms, 8 faces) on 16 vCPUs, summing to 46 min.", "r²SCAN+U single point, with its SCF unconverged, 2 runs (105 atoms, 15 k-points, spin-polarised, cell with vacuum): 40 to 65 min each on 32 vCPUs (AMD EPYC).", "r²SCAN+U single point, out of memory (105 atoms, 15 k-points, spin-polarised, cell with vacuum): 10 s on 32 vCPUs (AMD EPYC).", "r²SCAN+U single point, 13 runs (spin-polarised): from 41 s (35 atoms, 90 k-points) to 31 min (70 atoms, 80 k-points, cell with vacuum) on 16 vCPUs (AMD EPYC), summing to 1.7 h.", "r²SCAN+U single point (105 atoms, 50 k-points, spin-polarised, cell with vacuum): 18 min on 32 vCPUs (AMD EPYC).", "r²SCAN+U relaxation in a fixed cell, 2 runs (spin-polarised): 4.0 min (35 atoms, 108 k-points, 6 steps) and 67 min (140 atoms, 4 k-points, cell with vacuum, 26 steps) on 16 vCPUs.", "r²SCAN+U relaxation in a fixed cell (210 atoms, 4 k-points, spin-polarised, cell with vacuum, 14 steps): 15 min on 32 vCPUs (AMD EPYC).", "r²SCAN+U single point with band energies (210 atoms, 9 k-points, bands at 14 k-points, spin-polarised, cell with vacuum): 18 min on 32 vCPUs (AMD EPYC).", "r²SCAN+U single point with band energies, 2 runs (35 atoms, bands at 1 k-point, spin-polarised): 18 s (18 k-points) and 33 s (48 k-points) on 16 vCPUs (AMD EPYC).", "HSE06 single point with band energies, 2 runs (35 atoms, 18 k-points, bands at 2 k-points, spin-polarised): 19 to 23 min each on 16 vCPUs (AMD EPYC).", "PBEsol+U single point, 2 runs (35 atoms, 6 k-points, spin-polarised): 18 to 30 s each on 4 vCPUs (AMD EPYC).", "PBEsol+U search for the lowest filling of the orbitals (35 atoms, 6 k-points, spin-polarised, light settings): 3.5 min on 4 vCPUs (AMD EPYC).", "HSE06 single point (140 atoms, 4 k-points, spin-polarised, cell with vacuum): 18 h on 32 vCPUs (Intel Xeon).", "r²SCAN+U single point, 2 runs (105 atoms, spin-polarised, cell with vacuum): 32 min (15 k-points) and 78 min (50 k-points) on 32 vCPUs.", "Together these used 793 vCPU-hours.", "These runs were for 6 cuts of its faces together."]}}